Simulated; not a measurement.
{"formula": "GeO", "space_group": "P2_12_12_1", "property": "second-order optical susceptibility", "method": {"name": "r²SCAN perturbation theory to third order, for the electrons at low frequency with the ions held", "program": "The DFT code, with our own scripts for the figures over directions", "known_error": "In our tests on CdTe, ZnGeP₂, GaAs and ZnO, whose gaps in r²SCAN are under 1.5 eV, the largest entries were 1.2, 1.2, 1.35 and 3.2 times those measured with infrared light (ZnO's by Zu et al., arXiv:2304.14532), and a smaller entry was far rougher."}, "notes": ["The response has local fields but no excitons, and keeps r²SCAN's own gap, which is about 1.2 eV on its k-mesh, though a mesh can miss the band edges.", "d is half of χ⁽²⁾, in Voigt's notation with x, y and z along a, b and c. Symmetry, and Kleinman's at low frequency, gives the entries that aren't listed, and all change sign in the inverted crystal.", "A powder's d is Kurtz and Perry's root mean square over orientations, which ignores phase matching. The largest d is a size, without its sign.", "Miller's ratio is the powder's d over the cube of the mean linear susceptibility.", "The remaining notes are on the crystal's structure and ground state.", "The gap in r²SCAN is typically 20 to 30% too narrow, by our tests."], "caution": "The crystal's structure or ground state is in some doubt; see the notes after the results.", "values": {"powder_d_pm_per_V": 1.3, "largest_d_with_pump_and_harmonic_polarised_alike_pm_per_V": 1.78, "light_polarised_for_that_d": "at θ = 55° from z and φ = 45° from x", "d_pm_per_V": {"d14": 1.54}, "refractive_indices_for_light_polarised": {"along a": 2.368, "along b": 2.726, "along c": 2.469}, "miller_ratio_pm_per_V": 0.008}, "measured": ["Measured on GeO (amorphous): refractive index 1.78."], "structure": {"cell": {"a": 4.622, "b": 5.033, "c": 10.605}, "sites": [["Ge", "4a", 0.1152, 0.0017, 0.4859], ["Ge", "4a", 0.2163, 0.7164, 0.7533], ["O", "4a", 0.013, 0.5307, 0.1889], ["O", "4a", 0.2127, 0.6589, 0.9364]], "relaxed_in": "r²SCAN", "starting_structure": "a calculated one from the Alexandria database"}, "ground_state": {"method": "r²SCAN", "program": "dft", "energy_above_hull_meV_per_atom": 190, "magnetic_order": "none"}, "notes_on_the_results": {"notes": ["The remaining notes are on the crystal's structure and ground state.", "Another structure of this formula, one built by analogy with a form of PbO, in space group Pca2_1, whose strongest bonds, judged by their lengths, form layers, lies 47 meV per atom below the crystal."]}, "run_times": {"this_property": ["r²SCAN DFPT Raman tensors and χ⁽²⁾ with their ground state (16 atoms, 75 k-points, 288-point k-mesh for the density and further k-points of its own for the field's response): 24 min on 16 vCPUs (Intel Xeon)."]}}